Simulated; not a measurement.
{"formula": "Sr(OH)Br·4H2O", "space_group": "P-1", "property": "electric field gradients and quadrupole couplings", "method": {"name": "r²SCAN+rVV10", "program": "dft", "known_error": "In our tests on 74 crystals, 83 quadrupole couplings of various elements lay typically 10% from the measured ones, and within 25% four times in five, though small ones can be far off."}, "notes": ["The gradients are for atoms at rest. Vzz is the tensor's principal value of largest size. A coupling is the size of eQVzz/h, for the isotope's tabulated quadrupole moment Q (Stone, IAEA, INDC(NDS)-0833, 2021). A site's number counts its element's sites in the structure's order.", "Our tests had no ²H. Where water or a CH₃, NH₃ or NH₄ group turns, a measured coupling is an average, and can be far smaller.", "The remaining notes are on the crystal's structure and ground state.", "The gap in r²SCAN+rVV10 is typically 20 to 30% too narrow, by our tests."], "caution": "Some of these results are doubtful; see the notes after them.", "values": {"sites": {"Sr": {"Vzz_1e21_V_per_m2": 5.03, "asymmetry": 0.5, "isotope": "87Sr", "quadrupole_coupling_size_MHz": 37.1, "highest_NQR_line_MHz": 6.05}, "O1": {"Vzz_1e21_V_per_m2": -12.6, "asymmetry": 0.91, "isotope": "17O", "quadrupole_coupling_size_MHz": 7.79, "highest_NQR_line_MHz": 2.09}, "O2": {"Vzz_1e21_V_per_m2": -12.8, "asymmetry": 0.85, "isotope": "17O", "quadrupole_coupling_size_MHz": 7.94, "highest_NQR_line_MHz": 2.15}, "O3": {"Vzz_1e21_V_per_m2": -11.4, "asymmetry": 0.97, "isotope": "17O", "quadrupole_coupling_size_MHz": 7.05, "highest_NQR_line_MHz": 1.87}, "O4": {"Vzz_1e21_V_per_m2": -12.5, "asymmetry": 0.88, "isotope": "17O", "quadrupole_coupling_size_MHz": 7.77, "highest_NQR_line_MHz": 2.09}, "O5": {"Vzz_1e21_V_per_m2": 11.9, "asymmetry": 0.23, "isotope": "17O", "quadrupole_coupling_size_MHz": 7.37, "highest_NQR_line_MHz": 2.19}, "H1": {"Vzz_1e21_V_per_m2": 4.0, "asymmetry": 0.1, "isotope": "2H", "quadrupole_coupling_size_MHz": 0.276, "highest_NQR_line_MHz": 0.214}, "H2": {"Vzz_1e21_V_per_m2": 3.68, "asymmetry": 0.09, "isotope": "2H", "quadrupole_coupling_size_MHz": 0.254, "highest_NQR_line_MHz": 0.196}, "H3": {"Vzz_1e21_V_per_m2": 3.96, "asymmetry": 0.11, "isotope": "2H", "quadrupole_coupling_size_MHz": 0.274, "highest_NQR_line_MHz": 0.213}, "H4": {"Vzz_1e21_V_per_m2": 2.33, "asymmetry": 0.16, "isotope": "2H", "quadrupole_coupling_size_MHz": 0.161, "highest_NQR_line_MHz": 0.128}, "H5": {"Vzz_1e21_V_per_m2": 2.11, "asymmetry": 0.16, "isotope": "2H", "quadrupole_coupling_size_MHz": 0.146, "highest_NQR_line_MHz": 0.115}, "H6": {"Vzz_1e21_V_per_m2": 2.39, "asymmetry": 0.15, "isotope": "2H", "quadrupole_coupling_size_MHz": 0.165, "highest_NQR_line_MHz": 0.13}, "H7": {"Vzz_1e21_V_per_m2": 2.79, "asymmetry": 0.14, "isotope": "2H", "quadrupole_coupling_size_MHz": 0.193, "highest_NQR_line_MHz": 0.151}, "H8": {"Vzz_1e21_V_per_m2": 3.81, "asymmetry": 0.11, "isotope": "2H", "quadrupole_coupling_size_MHz": 0.263, "highest_NQR_line_MHz": 0.204}, "H9": {"Vzz_1e21_V_per_m2": 4.24, "asymmetry": 0.02, "isotope": "2H", "quadrupole_coupling_size_MHz": 0.293, "highest_NQR_line_MHz": 0.221}, "Br": {"Vzz_1e21_V_per_m2": 2.98, "asymmetry": 0.36, "Vzz_axis": "at 15° to the line to its nearest atom, an H", "isotope": "79Br", "quadrupole_coupling_size_MHz": 22.2, "highest_NQR_line_MHz": 11.4}}}, "structure": {"cell": {"a": 5.933, "b": 7.537, "c": 7.645, "alpha": 89.93, "beta": 72.13, "gamma": 88.46}, "sites": [["Sr", "2i", 0.1732, 0.4586, 0.2162], ["O", "2i", 0.142, 0.6585, 0.9347], ["O", "2i", 0.1765, 0.6608, 0.5021], ["O", "2i", 0.1973, 0.318, 0.6823], ["O", "2i", 0.4578, 0.3343, 0.9056], ["O", "2i", 0.4794, 0.3129, 0.3491], ["H", "2i", 0.1042, 0.7817, 0.972], ["H", "2i", 0.1281, 0.2005, 0.6992], ["H", "2i", 0.1457, 0.7819, 0.4699], ["H", "2i", 0.2928, 0.6648, 0.8279], ["H", "2i", 0.3079, 0.3198, 0.5508], ["H", "2i", 0.3142, 0.6709, 0.5526], ["H", "2i", 0.3641, 0.3265, 0.8179], ["H", "2i", 0.4727, 0.7845, 0.0951], ["H", "2i", 0.4586, 0.1887, 0.3271], ["Br", "2i", 0.1634, 0.0098, 0.2133]], "relaxed_in": "r²SCAN+rVV10", "starting_structure": "a guess, made by putting other elements into another crystal's structure, and relaxing or resizing it with learned potentials"}, "ground_state": {"method": "r²SCAN+rVV10", "program": "dft", "energy_above_hull_meV_per_atom": 0, "magnetic_order": "none"}, "notes_on_the_results": {"notes": ["By Löwdin's projections, Br's p orbital along the axis of Vzz holds 1.84 electrons, and the two across it 1.88 each on average. These counts move charge from anions to cations, so they compare only between sites with like neighbours, and to about 0.03 electron. In our tests an imbalance of under 0.2 electron followed the gradient poorly.", "Where the asymmetry is near 1, Vzz's sign and axis say little."]}, "run_times": {"this_property": ["r²SCAN+rVV10 single point with electric field gradients (32 atoms, 144 k-points): 22 s on 16 vCPUs (Intel Xeon).", "r²SCAN+rVV10 single point (32 atoms, 144 k-points): 22 s on 16 vCPUs (Intel Xeon).", "Together these used 12 vCPU-minutes."]}}